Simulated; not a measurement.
{"formula": "Cu12Sb4S13", "space_group": "I-43m", "property": "the elastic constants, and the bulk, shear and Young's moduli", "method": {"name": "small strains, starting from the crystal as relaxed in BLYP", "program": "our DFT code", "run_in": "BLYP", "as_run": ["Our DFT code strained the relaxed crystal, in BLYP."], "in_general": "The cell is strained slightly along each independent direction, its atoms are relaxed, and the elastic constants are read from the stresses, in the ground state's own method and magnetic order. The moduli are Hill's means for a dense polycrystal at 0 K. They say how a perfect crystal gives at first, and nothing of when it yields or breaks. Our DFT code, VASP or ABINIT gives the forces and stresses, and our own scripts fit the constants to them. Outside our DFT code they also relax the atoms, and they correct VASP's stress for its cutoff.", "caveats": ["The ground state's runs didn't search the filling of the open d or f shell, so a state of lower energy, perhaps with a gap, may have been missed."]}, "notes": ["Our DFT code strained the relaxed crystal, in BLYP."], "caution": "Some of these results are doubtful; see the notes after them.", "structure": {"cell": {"a": 10.679}, "sites": [["Cu", "12d", 0.25, 0.5, 0], ["Cu", "12e", 0.2248, 0, 0], ["Sb", "8c", 0.2328, 0.2328, 0.2328], ["S", "2a", 0, 0, 0], ["S", "24g", 0.1161, 0.1161, 0.6346]], "relaxed_in": "BLYP", "starting_structure": "a measured one from the Crystallography Open Database"}, "values": {"bulk_modulus_in_GPa": 47, "shear_modulus_in_GPa": 14, "Young's_modulus_in_GPa": 39}, "notes_on_the_results": {"notes": ["Elastic constants in GPa (atoms relaxed under strains of about 2%): C₁₁ = 66.5, C₁₂ = 36.6, C₄₄ = 13.9.", "A polycrystal, by Hill's mean: bulk modulus 46.6 GPa, shear modulus 14.3 GPa, Young's modulus 38.9 GPa, Poisson's ratio 0.36.", "A strain moves atoms by up to 0.17 Å, so a constant may depend on the strain's size."]}, "run_times": {"this_calculation": ["Our DFT code, BLYP relaxation in a fixed cell for the elastic constants, 7 runs (29 atoms, 8×8×8 k-mesh, spin-polarised): from 3.7 min (4 steps) to 1.9 h (9 steps) on 16 vCPUs, summing to 4.3 h.", "Our DFT code, BLYP single point for the elastic constants (29 atoms, 8×8×8 k-mesh, spin-polarised): 66 s on 16 vCPUs (AMD EPYC).", "Together these used 69 vCPU-hours."]}}